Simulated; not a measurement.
{"property": "core-level binding energies and their shifts (XPS)", "surface": "amorphous SiO₂ with 4.1 OH per nm²", "species": "What this step leaves on the surface.", "step": "Co-reactant's ligand exchange, on amorphous SiO₂ with 4.1 OH per nm²: first SiH(NMe₂)₃ binds at O–H and loses NMe₂ as HNMe₂; and in this step H₂O replaces the grafted group's NMe₂ with OH, releasing HNMe₂", "equation": "O–SiH(NMe₂)₂* + H₂O → O–SiH(NMe₂)(OH)* + HNMe₂", "notation": "A star marks what is bound to the surface. The atoms before a grafted atom count the surface's hydrogens that its ligands have taken, and it may be bonded to more. NMe₂ is dimethylamido.", "molecules": ["SiH(NMe₂)₃, tris(dimethylamino)silane (3DMAS)", "H₂O, water", "HNMe₂, dimethylamine"], "structure_from": "r²SCAN+rVV10 in our DFT code relaxed it, after a search with a learned potential. In that functional the step's energy is -0.30 eV, where a negative one is downhill. That doesn't show that the step occurs, and the product may have lower forms.", "series": ["Core levels after a step on several surfaces: first SiH(NMe₂)₃ binds at X–H and loses NMe₂ as HNMe₂; and in this step H₂O replaces the grafted group's NMe₂ with OH, releasing HNMe₂, changing the surface", "Core levels after a step on amorphous SiO₂ with 4.1 OH per nm²: first SiHL₃ binds at O–H and loses L as HL; and in this step H₂O replaces the grafted group's L with OH, releasing HL, changing the ligand L", "Core levels after a step on amorphous SiO₂ with 4.1 OH per nm²: first a precursor of Si binds at O–H and loses NMe₂ as HNMe₂; and in this step H₂O replaces the grafted group's NMe₂ with OH, releasing HNMe₂, changing the rest of the precursor", "Core levels after a step on amorphous SiO₂ with 4.1 OH per nm²: H₂O replaces one NMe₂ of grafted SiH(NMe₂)₃, changing the number of ligands lost to the surface before"], "slab": "The slab was cut from a glass that the learned potential PET-MAD-S 1.6 quenched from the melt, and that r²SCAN+rVV10 relaxed to zero stress. Its lower part is held, and the cut bonds there are capped with H or OH. That potential chose which silanols to condense, and annealed the top, and r²SCAN+rVV10 then chose among several forms. Here its cell has 61 O, 30 Si, 19 H, 2 C and N in all, on 1.45 nm², which makes 0.69 of the added species per nm². This is one patch of 1.5 nm² of one glass, whose sites differ from each other and from other patches'. It has strained small rings, and hollows about 5 Å deep. The clean face is metastable, as a rearranged form of a slab of 101 atoms lies about 1.6 eV lower in r²SCAN+rVV10.", "definition": "A binding energy is the energy that takes one electron out of that atom's core shell, with the other electrons relaxed and the nuclei held, as in the main line of an X-ray photoelectron spectrum (XPS). It counts from the clean face's vacuum level, with the substrate's own lines held where they are on the clean face, as spectra are aligned in practice. A measured spectrum counts from the sample's Fermi level, and so lies several eV lower, so it's the distances between the lines here, the substrate's included, that compare with one. A shift is this line less the other, so that a positive one is a higher binding energy. Its initial-state part is the change in the depth of the shell's Kohn–Sham level without a hole, and its final-state part is the rest, which is negative where the hole is better screened. Satellites, multiplets and vibrations are left out.", "method": "Plane-wave PAW DFT in VASP 6.6.1, in r²SCAN, HSE06 and PBEsol, all on that one structure, with a cutoff of 450 eV, real-space projectors, Gaussian smearing of 0.05 eV, the Γ point, and the Coulomb kernel cut off across the vacuum. The PAW files are O, Si_GW, H, C and N_GW. Each energy is the difference of two self-consistent total energies, with and without the hole (ΔSCF). The hole is spherical and has no spin, and the rest of the core is frozen. The runs have no spin. The electron leaves the slab. Our own classical correction turns the thin slab, with a hole in every cell, into a thick solid with one hole. It treats the hole as a charge in a layered dielectric (after Komsa and Pasquarello, Phys. Rev. Lett. 110, 095505, 2013), whose permittivity is the slab's own answer to a field in r²SCAN. With a hole the bands' fillings are held, with few or no empty bands, so VASP's warnings of too few bands and of their order are expected. The energy is minimised until a step gains under 3 meV, or for at most 16 steps (twice, if those still gain over 30), in PBEsol from the ground state's orbitals, and then in each other functional from the last one's. That aims at the state which grows out of the ground state, though where the hole pulls an empty level down, electrons can drift into it. Charges are Bader's, from critic2, and count the hole's own. They're only a rough guide to a shift, since a hole makes its atom's basin swell, and the border between two atoms of one element moves easily. So a species' gain of Bader electrons overstates what the hole draws from the slab, most of all where its atom is bonded to the surface. A bond here is a distance within about 0.4 Å of the sum of two covalent radii. For H that is 0.3 Å, so a line's fragment may be named without an H that bridges to the surface.", "scale": "The calculation gives only differences, so each functional is made to match one measured line of each element, which no shift depends on: Si 2p3/2 at 107.1 eV in SiH4 gas (our estimate from the 107.3 eV that Ozaki et al., 2016 give for Si 2p, which we take for the doublet's centre); O 1s at 539.9 eV in H2O gas (as given by Ozaki et al., 2016); N 1s at 405.52 eV in NH3 gas (as given by Jana and Herbert, 2023); C 1s at 290.84 eV in CH4 gas (as given by Wang and Chong, 2025).", "known_errors": "Our lab check was on OH, water and small molecules on oxides, half of them on TiO₂. r²SCAN missed 14 measured shifts between two lines of one element in one sample by 0.30 eV on average, or 11% of their mean size (HSE06 by 0.31 eV and PBEsol by 0.29 eV), and by 1.1 at most, and had the right sign in 14 of the 14 of 0.2 eV or more. It missed 4 distances between lines of unlike elements by 0.34 eV on average, or 0.16% (HSE06 by 0.26 eV and PBEsol by 0.53 eV), and by 0.5 at most. That met our own marks. It had no case like this one, with such a species on this sort of substrate, so these values' errors may be larger. On the molecules by which we chose the PAW files, r²SCAN's shifts differed on average from those of all-electron PySCF, whose whole core relaxes, by 0.18 eV for Si (7%; 6 molecules; 0.11 eV in the final-state part alone), 0.03 eV for O (2%; 8 molecules; 0.05 eV in the final-state part alone), 0.04 eV for N (1%; 8 molecules; 0.02 eV in the final-state part alone) and 0.05 eV for C (1%; 10 molecules; 0.03 eV in the final-state part alone). In tests on a few insulators and semiconductors, a line moved by 0.03 eV on average and 0.16 at most with the holes twice as far apart, at the same coverage (21 holes, in PBEsol); by 0.03 eV on average and 0.10 at most with a thicker slab (9 holes, in PBEsol); by 0.01 eV on average and 0.08 at most with a finer k-mesh (15 holes, in PBEsol); by 0.03 eV on average and 0.13 at most with a cutoff of 600 eV and exact projectors (9 holes, in r²SCAN). Between our thin slabs of one compound, the distance of the substrate's own lines from each other varies by up to about 0.4 eV (0.7 in SrTiO₃). No shift of a surface species from a free molecule was checked against measurements, and such a one also has the error of the face's vacuum level. The lines are for this coverage, and include the field of the species in the other cells. In three PBEsol tests outside metals, a quarter of the coverage moved a line by 0.14 to 0.37 eV, or 14 to 27% of the species' change to the vacuum level. A line also depends on its structure: bonds 0.02 Å shorter moved one molecule's Hf 4f by 0.22 eV.", "substrate": {"about": "Its own lines are of a hole on one atom near the clean slab's middle, which is only 5 Å under its outermost atoms, moved by their initial-state shifts to the mean of that element's atoms there.", "binding_energy_eV": {"Si 2p3/2": {"r²SCAN": 108.86, "HSE06": 108.91, "PBEsol": 108.59}, "O 1s": {"r²SCAN": 538.2, "HSE06": 538.17, "PBEsol": 538.16}}, "standard_deviation_of_those_atoms'_levels_in_r²SCAN_eV": {"Si": 0.18, "O": 0.16}, "electronic_permittivity_in_the_slab's_middle_in_r²SCAN": 2.3, "change_of_the_vacuum_level_from_the_clean_face's_in_r²SCAN_eV": -0.31}, "lines": [{"line": "Si 2p3/2", "atom": "Si1", "which_is": "Si in C2H8NOSi, bonded to H, O and N, and to O of the surface", "atoms_like_it_with_itself": 1, "bond_lengths_ang": {"H": [1.47], "O": [1.65], "N": [1.7], "surface O": [1.64]}, "height_over_the_clean_face's_outermost_heavy_atom_ang": 1.0, "binding_energy_eV": {"r²SCAN": 107.52, "HSE06": 107.57, "PBEsol": 107.36}, "shifts": [{"from": "the substrate's own line", "eV": {"r²SCAN": -1.34, "HSE06": -1.35, "PBEsol": -1.23}, "initial-state_part_in_r²SCAN_eV": -1.44, "final-state_part_in_r²SCAN_eV": 0.1}, {"from": "free SiH(NMe2)3's Si bonded to H and 3 N", "eV": {"r²SCAN": 1.36, "HSE06": 1.36, "PBEsol": 1.27}, "initial-state_part_in_r²SCAN_eV": 1.52, "final-state_part_in_r²SCAN_eV": -0.16}], "in_r²SCAN": {"bader_charge_without_and_with_the_hole_e": [3.05, 2.94], "species'_gain_of_bader_electrons_with_the_hole": 0.22, "correction_for_the_hole's_images_already_included_eV": 2.49}}, {"line": "O 1s", "atom": "O2", "which_is": "O in C2H8NOSi, bonded to H and Si", "atoms_like_it_with_itself": 1, "bond_lengths_ang": {"H": [0.98], "Si": [1.65]}, "hydrogen_bonds": ["accepted from O, 1.78 Å from the H", "donated to O, 1.82 Å from the H"], "height_over_the_clean_face's_outermost_heavy_atom_ang": 0.7, "binding_energy_eV": {"r²SCAN": 538.06, "HSE06": 538.04, "PBEsol": 538.03}, "shifts": [{"from": "the substrate's own line", "eV": {"r²SCAN": -0.14, "HSE06": -0.13, "PBEsol": -0.13}, "initial-state_part_in_r²SCAN_eV": -0.43, "final-state_part_in_r²SCAN_eV": 0.29}, {"from": "free H2O's O bonded to 2 H", "eV": {"r²SCAN": -1.84, "HSE06": -1.86, "PBEsol": -1.87}, "initial-state_part_in_r²SCAN_eV": 0.42, "final-state_part_in_r²SCAN_eV": -2.26}], "in_r²SCAN": {"bader_charge_without_and_with_the_hole_e": [-1.51, -0.9], "species'_gain_of_bader_electrons_with_the_hole": 0.14, "correction_for_the_hole's_images_already_included_eV": 2.45}}, {"line": "N 1s", "atom": "N3", "which_is": "N in C2H8NOSi, bonded to 2 C and Si", "atoms_like_it_with_itself": 1, "bond_lengths_ang": {"C": [1.45, 1.45], "Si": [1.7]}, "height_over_the_clean_face's_outermost_heavy_atom_ang": 2.0, "binding_energy_eV": {"r²SCAN": 404.17, "HSE06": 404.21, "PBEsol": 404.28}, "shifts": [{"from": "free SiH(NMe2)3's N bonded to 2 C and Si", "eV": {"r²SCAN": 0.42, "HSE06": 0.42, "PBEsol": 0.37}, "initial-state_part_in_r²SCAN_eV": 0.82, "final-state_part_in_r²SCAN_eV": -0.4}], "in_r²SCAN": {"bader_charge_without_and_with_the_hole_e": [-1.59, -1.34], "species'_gain_of_bader_electrons_with_the_hole": 0.09, "correction_for_the_hole's_images_already_included_eV": 2.58}}, {"line": "C 1s", "atom": "C4", "which_is": "C in C2H8NOSi, bonded to 3 H and N", "atoms_like_it_with_itself": 2, "bond_lengths_ang": {"H": [1.09, 1.1, 1.1], "N": [1.45]}, "height_over_the_clean_face's_outermost_heavy_atom_ang": 1.8, "binding_energy_eV": {"r²SCAN": 291.32, "HSE06": 291.35, "PBEsol": 291.26}, "shifts": [{"from": "free SiH(NMe2)3's C bonded to 3 H and N", "eV": {"r²SCAN": 0.19, "HSE06": 0.21, "PBEsol": 0.14}, "initial-state_part_in_r²SCAN_eV": 0.62, "final-state_part_in_r²SCAN_eV": -0.43}], "in_r²SCAN": {"bader_charge_without_and_with_the_hole_e": [0.51, -0.73], "species'_gain_of_bader_electrons_with_the_hole": 0.05, "correction_for_the_hole's_images_already_included_eV": 2.57}}, {"line": "O 1s", "atom": "O5", "which_is": "surface O bonded to Si, and to Si of the species", "atoms_like_it_with_itself": 1, "bond_lengths_ang": {"Si": [1.61], "species Si": [1.64]}, "height_over_the_clean_face's_outermost_heavy_atom_ang": -0.4, "binding_energy_eV": {"r²SCAN": 537.91, "HSE06": 537.89, "PBEsol": 537.9}, "shifts": [{"from": "the substrate's own line", "eV": {"r²SCAN": -0.29, "HSE06": -0.28, "PBEsol": -0.26}, "initial-state_part_in_r²SCAN_eV": -0.35, "final-state_part_in_r²SCAN_eV": 0.06}], "in_r²SCAN": {"bader_charge_without_and_with_the_hole_e": [-1.62, -0.91], "correction_for_the_hole's_images_already_included_eV": 2.37}}], "agreement_of_the_functionals": {"shifts_whose_sign_they_agree_on": 7, "shifts_whose_sign_they_disagree_on": 0, "their_mean_span": "0.06 eV, or 7% of the shifts' mean size"}, "clean_face's_top_atoms'_binding_energies_in_r²SCAN_eV": ["O bonded to H and Si, 0.0 Å deep: 537.80", "O bonded to H and Si, 0.4 Å deep: 538.92", "Si bonded to 4 O, 1.7 Å deep: 108.88", "O bonded to 2 Si, 2.8 Å deep: 538.15"], "structure": {"about": "In Å, with z along the outward normal. The atoms with lines are numbered, and the rest of the species and the slab's nearest atoms follow.", "cell_ang": [[12.048, 0.0, 0.0], [-0.184, 12.041, 0.0], [0.0, 0.0, 25.0]], "atoms": ["Si1 0.00 0.00 0.00", "O2 -0.70 1.46 -0.28", "N3 -1.00 -0.94 0.99", "C4 -1.27 -2.35 0.83", "O5 0.20 -0.84 -1.40", "H 1.34 0.33 0.51", "C -1.59 -0.38 2.20", "H -0.90 -2.93 1.69", "H -0.77 -2.74 -0.06", "H -2.34 -2.54 0.74", "H -1.36 0.69 2.28", "H -1.22 -0.88 3.10", "H -2.68 -0.48 2.18", "H -1.66 1.41 -0.46", "Si -0.69 -1.00 -2.72", "H 0.23 2.83 -0.94", "O -3.36 1.16 -1.06", "H -3.51 2.13 -1.22", "O -0.44 -2.51 -3.30", "O -0.34 0.17 -3.77", "O -2.28 -0.82 -2.39", "O 0.81 3.54 -1.28", "Si -3.56 0.20 -2.34", "H -2.85 -2.83 -2.27", "O -3.56 3.68 -1.45", "O -3.72 -3.26 -2.25"]}, "run_times": ["the ground state of a slab in VASP, in PBEsol and then r²SCAN and then HSE06, with its answer to a field (113 atoms): 793 s on 16 vCPUs (Intel Xeon).", "a core hole of a slab in VASP, in PBEsol and then r²SCAN and then HSE06, 5 runs (113 atoms): 726 to 1,852 s each on 16 vCPUs (AMD EPYC, Intel Xeon)."]}